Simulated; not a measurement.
{"material": "amorphous Ti₀.₉La₀.₁O₁.₉₅ on GaN", "family": "amorphous insulators on GaN and silicon carbide", "design": {"channel": "GaN", "host": "Ti", "guest": "La", "share": 0.1, "nitrogen": 0}, "what": "one periodic stack of amorphous Ti₀.₉La₀.₁O₁.₉₅ and GaN(0001), with two interfaces", "formula": "Ga120La4Ti33H18N120O81", "method": "Quenched from the melt with the learned potential PET-MAD, and partly relaxed in r²SCAN with the channel's inner planes held. The barriers use this stack's line-up, HSE06 edges for the channel, and dielectric-dependent PBE0 edges for the vibrating glass. The channel is two mirrored halves, whose backs are capped with hydrogen and face each other across a gap.", "check_against_measurements": {"summary": "Barriers for holes were compared with 18 photoemission values from three groups, mostly of simple oxides on GaN. A change of insulator within one group's values was 0.63 eV off, against 1.03 eV for predicting no change, but among the metal oxides alone it was hardly better than predicting no change. Barriers for electrons failed the same check (1.6 eV off, no better than no change), and oxynitrides, the interface's own dipole and the other properties are unchecked.", "properties": {"barrier for holes": {"bar": "missed, with an error in a change of 0.63 eV, where 0.5 was allowed and predicting no change gives 1.03", "least_change_taken_as_resolved": "0.65 eV"}}, "failed": {"barrier for electrons": "an error in a change of 1.63 eV, against a bar of 0.50 and 1.60 for predicting no change"}}, "known_limit": "Against 12 measured cases on GaN and SiC, ten of this method's conduction edges were within about 0.8 eV, as often high as low. MgO's was about 3 eV too low, and that of an oxide of Al and Ti 1.5 eV too high. So a change in the barrier for electrons between insulators was no better than predicting none.", "caveats": ["By our own rule, a cell is partly crystallised if its cations' strongest Bragg peak is over half a perfect crystal's. Glassy ones have 0.15 to 0.4 of it, and some lie between.", "The hybrid's gaps of these glasses can miss those of real films by about 2 eV either way. Silica's is 9.9 eV against a measured 8.9 (Afanas'ev and Stesmans, 2000), and MgO's barriers on GaN are 2.3 eV for holes and 0.1 for electrons, against a measured 1.2 and 2.8 (Supardan and colleagues, 2019)."], "against_photoemission": "This very pair wasn't compared. In the check's TiO₂ on GaN, the insulator's conduction edge over the channel's valence edge is 0.53 eV above one group's measured value, and the barrier for holes is 0.34 eV above one group's measured value. This design may miss by another amount.", "quench_ps": 13.8, "partly_crystallised": false, "strongest_bragg_peak_of_the_cations": 0.235, "barriers_ev": {"electrons": 0.637, "holes": 0.961}, "r2scan_gap_at_one_k_point_ev": 2.429, "largest_force_left_ev_angstrom": 0.048, "structure_from_learned_potential": {"lattice_angstrom": [[9.567, 5.524, 0.0], [-9.567, 5.524, 0.0], [0.0, 0.0, 45.116]], "sites_fractional": [["Ga", 0.9957, 0.4942, 0.6214], ["Ga", 0.167, 0.8325, 0.6192], ["Ga", 0.9979, 0.9992, 0.6206], ["Ga", 0.1653, 0.3313, 0.6216], ["Ga", 0.328, 0.6644, 0.6202], ["Ga", 0.3331, 0.1676, 0.6219], ["Ga", 0.4979, 0.5033, 0.6243], ["Ga", 0.6616, 0.8324, 0.6235], ["Ga", 0.4988, 0.9982, 0.6219], ["Ga", 0.6627, 0.331, 0.6204], ["Ga", 0.8339, 0.6639, 0.622], ["Ga", 0.8276, 0.1596, 0.6236], ["N", 0.1605, 0.662, 0.607], ["N", 0.3343, 0.002, 0.6074], ["N", 0.1662, 0.1656, 0.6075], ["N", 0.3304, 0.4976, 0.6074], ["N", 0.4957, 0.8319, 0.6072], ["N", 0.4969, 0.337, 0.608], ["N", 0.6675, 0.6674, 0.6091], ["N", 0.8297, 0.9955, 0.6079], ["N", 0.6656, 0.1648, 0.6074], ["N", 0.8308, 0.4969, 0.6075], ["N", 0.9979, 0.832, 0.607], ["N", 0.9953, 0.3264, 0.6084], ["Ga", 0.1659, 0.6657, 0.5639], ["Ga", 0.3343, 0.001, 0.5642], ["Ga", 0.1669, 0.1667, 0.5643], ["Ga", 0.3334, 0.4993, 0.5644], ["Ga", 0.4999, 0.8336, 0.5643], ["Ga", 0.4993, 0.3345, 0.5647], ["Ga", 0.6666, 0.6669, 0.5653], ["Ga", 0.8324, 0.9993, 0.5647], ["Ga", 0.667, 0.1662, 0.5644], ["Ga", 0.8332, 0.4999, 0.5642], ["Ga", 0.9992, 0.833, 0.564], ["Ga", 0.999, 0.3317, 0.5648], ["N", 0.0, 0.5, 0.5501], ["N", 0.1667, 0.8333, 0.5501], ["N", 0.0, 0.0, 0.5501], ["N", 0.1667, 0.3333, 0.5501], ["N", 0.3333, 0.6667, 0.5501], ["N", 0.3333, 0.1667, 0.5501], ["N", 0.5, 0.5, 0.5501], ["N", 0.6667, 0.8333, 0.5501], ["N", 0.5, 0.0, 0.5501], ["N", 0.6667, 0.3333, 0.5501], ["N", 0.8333, 0.6667, 0.5501], ["N", 0.8333, 0.1667, 0.5501], ["Ga", 0.0, 0.5, 0.5068], ["Ga", 0.1667, 0.8333, 0.5068], ["Ga", 0.0, 0.0, 0.5068], ["Ga", 0.1667, 0.3333, 0.5068], ["Ga", 0.3333, 0.6667, 0.5068], ["Ga", 0.3333, 0.1667, 0.5068], ["Ga", 0.5, 0.5, 0.5068], ["Ga", 0.6667, 0.8333, 0.5068], ["Ga", 0.5, 0.0, 0.5068], ["Ga", 0.6667, 0.3333, 0.5068], ["Ga", 0.8333, 0.6667, 0.5068], ["Ga", 0.8333, 0.1667, 0.5068], ["N", 0.1667, 0.6667, 0.4926], ["N", 0.3333, 1.0, 0.4926], ["N", 0.1667, 0.1667, 0.4926], ["N", 0.3333, 0.5, 0.4926], ["N", 0.5, 0.8333, 0.4926], ["N", 0.5, 0.3333, 0.4926], ["N", 0.6667, 0.6667, 0.4926], ["N", 0.8333, 1.0, 0.4926], ["N", 0.6667, 0.1667, 0.4926], ["N", 0.8333, 0.5, 0.4926], ["N", 0.0, 0.8333, 0.4926], ["N", 1.0, 0.3333, 0.4926], ["Ga", 0.1667, 0.6667, 0.4492], ["Ga", 0.3333, 1.0, 0.4492], ["Ga", 0.1667, 0.1667, 0.4492], ["Ga", 0.3333, 0.5, 0.4492], ["Ga", 0.5, 0.8333, 0.4492], ["Ga", 0.5, 0.3333, 0.4492], ["Ga", 0.6667, 0.6667, 0.4492], ["Ga", 0.8333, 1.0, 0.4492], ["Ga", 0.6667, 0.1667, 0.4492], ["Ga", 0.8333, 0.5, 0.4492], ["Ga", 0.0, 0.8333, 0.4492], ["Ga", 1.0, 0.3333, 0.4492], ["N", 0.0, 0.5, 0.435], ["N", 0.1667, 0.8333, 0.435], ["N", 0.0, 0.0, 0.435], ["N", 0.1667, 0.3333, 0.435], ["N", 0.3333, 0.6667, 0.435], ["N", 0.3333, 0.1667, 0.435], ["N", 0.5, 0.5, 0.435], ["N", 0.6667, 0.8333, 0.435], ["N", 0.5, 0.0, 0.435], ["N", 0.6667, 0.3333, 0.435], ["N", 0.8333, 0.6667, 0.435], ["N", 0.8333, 0.1667, 0.435], ["Ga", 0.0, 0.5, 0.3916], ["Ga", 0.1667, 0.8333, 0.3916], ["Ga", 0.0, 0.0, 0.3916], ["Ga", 0.1667, 0.3333, 0.3916], ["Ga", 0.3333, 0.6667, 0.3916], ["Ga", 0.3333, 0.1667, 0.3916], ["Ga", 0.5, 0.5, 0.3916], ["Ga", 0.6667, 0.8333, 0.3916], ["Ga", 0.5, 0.0, 0.3916], ["Ga", 0.6667, 0.3333, 0.3916], ["Ga", 0.8333, 0.6667, 0.3916], ["Ga", 0.8333, 0.1667, 0.3916], ["N", 0.1667, 0.6667, 0.3774], ["N", 0.3333, 1.0, 0.3774], ["N", 0.1667, 0.1667, 0.3774], ["N", 0.3333, 0.5, 0.3774], ["N", 0.5, 0.8333, 0.3774], ["N", 0.5, 0.3333, 0.3774], ["N", 0.6667, 0.6667, 0.3774], ["N", 0.8333, 1.0, 0.3774], ["N", 0.6667, 0.1667, 0.3774], ["N", 0.8333, 0.5, 0.3774], ["N", 0.0, 0.8333, 0.3774], ["N", 1.0, 0.3333, 0.3774], ["H", 0.3333, 1.0, 0.3548], ["H", 0.1667, 0.1667, 0.3548], ["H", 0.3333, 0.5, 0.3548], ["H", 0.5, 0.8333, 0.3548], ["H", 0.6667, 0.6667, 0.3548], ["H", 0.6667, 0.1667, 0.3548], ["H", 0.8333, 0.5, 0.3548], ["H", 0.0, 0.8333, 0.3548], ["H", 1.0, 0.3333, 0.3548], ["Ga", 0.0008, 0.4994, 0.0019], ["Ga", 0.1657, 0.8308, 0.9982], ["Ga", 0.9979, 0.9976, 0.0007], ["Ga", 0.1678, 0.3343, 0.0004], ["Ga", 0.3379, 0.671, 0.0001], ["Ga", 0.3305, 0.1681, 0.9994], ["Ga", 0.5006, 0.5007, 0.9995], ["Ga", 0.67, 0.8349, 0.0004], ["Ga", 0.5019, 0.0056, 0.9982], ["Ga", 0.6684, 0.3355, 0.0008], ["Ga", 0.8334, 0.6651, 0.0008], ["Ga", 0.8348, 0.1681, 0.9996], ["N", 0.1704, 0.6681, 0.0141], ["N", 0.3313, 0.0002, 0.0125], ["N", 0.1649, 0.1651, 0.0139], ["N", 0.3351, 0.5025, 0.014], ["N", 0.5042, 0.8405, 0.0136], ["N", 0.4982, 0.3333, 0.0139], ["N", 0.6668, 0.6657, 0.0145], ["N", 0.8337, 0.0012, 0.0147], ["N", 0.667, 0.1687, 0.0141], ["N", 0.8328, 0.4995, 0.0151], ["N", 0.0012, 0.8313, 0.0142], ["N", 0.0021, 0.3335, 0.0144], ["Ga", 0.1677, 0.6675, 0.0574], ["Ga", 0.3331, 0.9998, 0.0566], ["Ga", 0.1666, 0.1663, 0.0574], ["Ga", 0.3338, 0.5006, 0.0573], ["Ga", 0.5009, 0.8349, 0.0571], ["Ga", 0.4997, 0.3334, 0.0574], ["Ga", 0.6666, 0.6664, 0.0576], ["Ga", 0.8333, 0.0002, 0.0576], ["Ga", 0.6666, 0.1665, 0.0573], ["Ga", 0.833, 0.4999, 0.058], ["Ga", 0.0006, 0.8329, 0.0574], ["Ga", 0.0002, 0.3329, 0.0576], ["N", 0.0, 0.5, 0.0718], ["N", 0.1667, 0.8333, 0.0718], ["N", 0.0, 0.0, 0.0718], ["N", 0.1667, 0.3333, 0.0718], ["N", 0.3333, 0.6667, 0.0718], ["N", 0.3333, 0.1667, 0.0718], ["N", 0.5, 0.5, 0.0718], ["N", 0.6667, 0.8333, 0.0718], ["N", 0.5, 0.0, 0.0718], ["N", 0.6667, 0.3333, 0.0718], ["N", 0.8333, 0.6667, 0.0718], ["N", 0.8333, 0.1667, 0.0718], ["Ga", 0.0, 0.5, 0.1151], ["Ga", 0.1667, 0.8333, 0.1151], ["Ga", 0.0, 0.0, 0.1151], ["Ga", 0.1667, 0.3333, 0.1151], ["Ga", 0.3333, 0.6667, 0.1151], ["Ga", 0.3333, 0.1667, 0.1151], ["Ga", 0.5, 0.5, 0.1151], ["Ga", 0.6667, 0.8333, 0.1151], ["Ga", 0.5, 0.0, 0.1151], ["Ga", 0.6667, 0.3333, 0.1151], ["Ga", 0.8333, 0.6667, 0.1151], ["Ga", 0.8333, 0.1667, 0.1151], ["N", 0.1667, 0.6667, 0.1293], ["N", 0.3333, 1.0, 0.1293], ["N", 0.1667, 0.1667, 0.1293], ["N", 0.3333, 0.5, 0.1293], ["N", 0.5, 0.8333, 0.1293], ["N", 0.5, 0.3333, 0.1293], ["N", 0.6667, 0.6667, 0.1293], ["N", 0.8333, 1.0, 0.1293], ["N", 0.6667, 0.1667, 0.1293], ["N", 0.8333, 0.5, 0.1293], ["N", 0.0, 0.8333, 0.1293], ["N", 1.0, 0.3333, 0.1293], ["Ga", 0.1667, 0.6667, 0.1727], ["Ga", 0.3333, 1.0, 0.1727], ["Ga", 0.1667, 0.1667, 0.1727], ["Ga", 0.3333, 0.5, 0.1727], ["Ga", 0.5, 0.8333, 0.1727], ["Ga", 0.5, 0.3333, 0.1727], ["Ga", 0.6667, 0.6667, 0.1727], ["Ga", 0.8333, 1.0, 0.1727], ["Ga", 0.6667, 0.1667, 0.1727], ["Ga", 0.8333, 0.5, 0.1727], ["Ga", 0.0, 0.8333, 0.1727], ["Ga", 1.0, 0.3333, 0.1727], ["N", 0.0, 0.5, 0.1869], ["N", 0.1667, 0.8333, 0.1869], ["N", 0.0, 0.0, 0.1869], ["N", 0.1667, 0.3333, 0.1869], ["N", 0.3333, 0.6667, 0.1869], ["N", 0.3333, 0.1667, 0.1869], ["N", 0.5, 0.5, 0.1869], ["N", 0.6667, 0.8333, 0.1869], ["N", 0.5, 0.0, 0.1869], ["N", 0.6667, 0.3333, 0.1869], ["N", 0.8333, 0.6667, 0.1869], ["N", 0.8333, 0.1667, 0.1869], ["Ga", 0.0, 0.5, 0.2303], ["Ga", 0.1667, 0.8333, 0.2303], ["Ga", 0.0, 0.0, 0.2303], ["Ga", 0.1667, 0.3333, 0.2303], ["Ga", 0.3333, 0.6667, 0.2303], ["Ga", 0.3333, 0.1667, 0.2303], ["Ga", 0.5, 0.5, 0.2303], ["Ga", 0.6667, 0.8333, 0.2303], ["Ga", 0.5, 0.0, 0.2303], ["Ga", 0.6667, 0.3333, 0.2303], ["Ga", 0.8333, 0.6667, 0.2303], ["Ga", 0.8333, 0.1667, 0.2303], ["N", 0.1667, 0.6667, 0.2445], ["N", 0.3333, 1.0, 0.2445], ["N", 0.1667, 0.1667, 0.2445], ["N", 0.3333, 0.5, 0.2445], ["N", 0.5, 0.8333, 0.2445], ["N", 0.5, 0.3333, 0.2445], ["N", 0.6667, 0.6667, 0.2445], ["N", 0.8333, 1.0, 0.2445], ["N", 0.6667, 0.1667, 0.2445], ["N", 0.8333, 0.5, 0.2445], ["N", 0.0, 0.8333, 0.2445], ["N", 1.0, 0.3333, 0.2445], ["H", 0.3333, 1.0, 0.2671], ["H", 0.1667, 0.1667, 0.2671], ["H", 0.3333, 0.5, 0.2671], ["H", 0.5, 0.8333, 0.2671], ["H", 0.6667, 0.6667, 0.2671], ["H", 0.6667, 0.1667, 0.2671], ["H", 0.8333, 0.5, 0.2671], ["H", 0.0, 0.8333, 0.2671], ["H", 1.0, 0.3333, 0.2671], ["O", 0.3111, 0.6503, 0.6608], ["O", 0.5144, 0.5161, 0.818], ["O", 0.9744, 0.1097, 0.7712], ["Ti", 0.173, 0.242, 0.7795], ["O", 0.3855, 0.2115, 0.8575], ["Ti", 0.1038, 0.7015, 0.7415], ["O", 0.0165, 0.8524, 0.812], ["O", 0.4983, 0.0394, 0.957], ["Ti", 0.677, 0.5084, 0.9307], ["O", 0.7629, 0.0105, 0.7288], ["O", 0.3831, 0.7002, 0.9598], ["O", 0.4944, 0.1094, 0.9033], ["Ti", 0.8771, 0.46, 0.8731], ["O", 0.8281, 0.168, 0.96], ["Ti", 0.6513, 0.294, 0.7428], ["O", 0.5454, 0.1689, 0.774], ["Ti", 0.1131, 0.2052, 0.8622], ["O", 0.5195, 0.3506, 0.9133], ["Ti", 0.7899, 0.2077, 0.8424], ["O", 0.5463, 0.6324, 0.8649], ["Ti", 0.1823, 0.1689, 0.684], ["O", 0.24, 0.1173, 0.7736], ["O", 0.9701, 0.9623, 0.9608], ["O", 0.285, 0.5132, 0.7091], ["O", 0.2314, 0.8913, 0.7472], ["O", 0.8314, 0.6554, 0.9589], ["O", 0.7652, 0.6019, 0.8074], ["Ti", 0.9096, 0.1977, 0.7448], ["O", 0.1525, 0.7031, 0.8118], ["O", 0.6763, 0.8098, 0.9596], ["O", 0.9458, 0.6429, 0.8546], ["O", 0.4532, 0.192, 0.7213], ["O", 0.501, 0.0143, 0.6633], ["O", 0.392, 0.9352, 0.8126], ["Ti", 0.9687, 0.674, 0.8097], ["Ti", 0.6779, 0.5839, 0.8427], ["Ti", 0.6775, 0.8171, 0.8801], ["O", 0.5259, 0.8948, 0.7737], ["O", 0.1794, 0.2381, 0.9021], ["O", 0.6857, 0.9472, 0.8575], ["Ti", 0.6617, 0.0018, 0.69], ["O", 0.6721, 0.659, 0.9154], ["Ti", 0.5702, 0.0599, 0.7984], ["O", 0.1546, 0.806, 0.957], ["O", 0.824, 0.9349, 0.9072], ["O", 0.2288, 0.226, 0.7204], ["Ti", 0.104, 0.4298, 0.6897], ["Ti", 0.4536, 0.6641, 0.6824], ["O", 0.7497, 0.2572, 0.8813], ["Ti", 0.5784, 0.5561, 0.7774], ["O", 0.6207, 0.4383, 0.7597], ["Ti", 0.3878, 0.5653, 0.8423], ["O", 0.754, 0.1017, 0.8065], ["O", 0.9406, 0.1759, 0.8553], ["Ti", 0.0102, 0.6454, 0.9378], ["La", 0.739, 0.0919, 0.9189], ["O", 0.4996, 0.6283, 0.7482], ["O", 0.7616, 0.4335, 0.7127], ["Ti", 0.5459, 0.2419, 0.87], ["Ti", 0.035, 0.8476, 0.6788], ["O", 0.0581, 0.546, 0.7135], ["Ti", 0.6157, 0.8363, 0.7495], ["Ti", 0.2752, 0.0741, 0.7367], ["O", 0.0591, 0.015, 0.8594], ["Ti", 0.9035, 0.5446, 0.6913], ["O", 0.9762, 0.6349, 0.7692], ["Ti", 0.2049, 0.5269, 0.8907], ["O", 0.0186, 0.0004, 0.6618], ["O", 0.1581, 0.3142, 0.6631], ["O", 0.1913, 0.3297, 0.9601], ["O", 0.2356, 0.4126, 0.8578], ["O", 0.7064, 0.7777, 0.7768], ["O", 0.9823, 0.4645, 0.6625], ["O", 0.8053, 0.2752, 0.7542], ["O", 0.3204, 0.6668, 0.8675], ["O", 0.3739, 0.6458, 0.8082], ["La", 0.3359, 0.8608, 0.9144], ["O", 0.4963, 0.5459, 0.6639], ["O", 0.9771, 0.7977, 0.9118], ["O", 0.3373, 0.176, 0.6641], ["O", 0.1131, 0.3625, 0.7593], ["O", 0.6727, 0.4356, 0.8619], ["O", 0.8754, 0.6667, 0.6625], ["O", 0.5899, 0.1595, 0.8366], ["O", 0.9885, 0.7233, 0.7118], ["O", 0.1968, 0.8843, 0.8717], ["O", 0.1655, 0.8364, 0.6599], ["O", 0.9879, 0.5132, 0.9619], ["Ti", 0.3012, 0.3362, 0.9318], ["O", 0.6163, 0.8299, 0.6631], ["Ti", 0.0168, 0.8305, 0.8728], ["Ti", 0.4978, 0.1996, 0.94], ["O", 0.6513, 0.3427, 0.9591], ["O", 0.1548, 0.2049, 0.8189], ["O", 0.2505, 0.6616, 0.7573], ["O", 0.3414, 0.1896, 0.9566], ["O", 0.6374, 0.3167, 0.6606], ["Ti", 0.3164, 0.7592, 0.7943], ["La", 0.8642, 0.9587, 0.8153], ["La", 0.2531, 0.0323, 0.8245], ["O", 0.8325, 0.5151, 0.9118], ["O", 0.7894, 0.1063, 0.663], ["O", 0.3499, 0.4089, 0.7737], ["O", 0.8022, 0.7759, 0.8558], ["O", 0.3409, 0.515, 0.9157], ["O", 0.8712, 0.3857, 0.8333], ["Ti", 0.5056, 0.6756, 0.9381], ["O", 0.6385, 0.1477, 0.708], ["O", 0.5242, 0.8163, 0.712], ["O", 0.148, 0.6426, 0.9133], ["O", 0.1475, 0.9924, 0.7054], ["Ti", 0.2906, 0.5141, 0.7502], ["Ti", 0.8502, 0.8336, 0.937], ["Ti", 0.5191, 0.1724, 0.6823], ["O", 0.0155, 0.4278, 0.8836], ["O", 0.9905, 0.2707, 0.708], ["O", 0.5391, 0.8175, 0.9098], ["O", 0.5036, 0.5065, 0.9578]]}, "structure_after_r2scan": {"lattice_angstrom": [[9.567, 5.524, 0.0], [-9.567, 5.524, 0.0], [0.0, 0.0, 45.116]], "sites_fractional": [["Ga", 0.9967, 0.4941, 0.6216], ["Ga", 0.1677, 0.8327, 0.6198], ["Ga", 0.9987, 0.9994, 0.6207], ["Ga", 0.1664, 0.3315, 0.6217], ["Ga", 0.3284, 0.6635, 0.6209], ["Ga", 0.3336, 0.1676, 0.6219], ["Ga", 0.4992, 0.5033, 0.6241], ["Ga", 0.662, 0.832, 0.6233], ["Ga", 0.4991, 0.9979, 0.6221], ["Ga", 0.6631, 0.3301, 0.6206], ["Ga", 0.8353, 0.6643, 0.6223], ["Ga", 0.828, 0.1592, 0.6239], ["N", 0.1618, 0.6624, 0.6073], ["N", 0.3348, 0.0019, 0.6076], ["N", 0.1669, 0.1657, 0.6075], ["N", 0.3318, 0.498, 0.6075], ["N", 0.4955, 0.8312, 0.6074], ["N", 0.4978, 0.3366, 0.6081], ["N", 0.6688, 0.6674, 0.6091], ["N", 0.8303, 0.9956, 0.608], ["N", 0.6659, 0.164, 0.6076], ["N", 0.8316, 0.4967, 0.6078], ["N", 0.9991, 0.8323, 0.6071], ["N", 0.996, 0.3263, 0.6085], ["Ga", 0.1661, 0.6659, 0.5641], ["Ga", 0.3343, 0.0009, 0.5643], ["Ga", 0.1671, 0.1668, 0.5643], ["Ga", 0.3336, 0.4995, 0.5645], ["Ga", 0.4997, 0.8334, 0.5645], ["Ga", 0.4994, 0.3345, 0.5647], ["Ga", 0.667, 0.667, 0.5653], ["Ga", 0.8324, 0.9993, 0.5648], ["Ga", 0.667, 0.1661, 0.5646], ["Ga", 0.8332, 0.4999, 0.5644], ["Ga", 0.9994, 0.8331, 0.5642], ["Ga", 0.9991, 0.3317, 0.5649], ["N", 0.0, 0.5, 0.5501], ["N", 0.1667, 0.8333, 0.5501], ["N", 0.0, 0.0, 0.5501], ["N", 0.1667, 0.3333, 0.5501], ["N", 0.3333, 0.6667, 0.5501], ["N", 0.3333, 0.1667, 0.5501], ["N", 0.5, 0.5, 0.5501], ["N", 0.6667, 0.8333, 0.5501], ["N", 0.5, 0.0, 0.5501], ["N", 0.6667, 0.3333, 0.5501], ["N", 0.8333, 0.6667, 0.5501], ["N", 0.8333, 0.1667, 0.5501], ["Ga", 0.0, 0.5, 0.5068], ["Ga", 0.1667, 0.8333, 0.5068], ["Ga", 0.0, 0.0, 0.5068], ["Ga", 0.1667, 0.3333, 0.5068], ["Ga", 0.3333, 0.6667, 0.5068], ["Ga", 0.3333, 0.1667, 0.5068], ["Ga", 0.5, 0.5, 0.5068], ["Ga", 0.6667, 0.8333, 0.5068], ["Ga", 0.5, 0.0, 0.5068], ["Ga", 0.6667, 0.3333, 0.5068], ["Ga", 0.8333, 0.6667, 0.5068], ["Ga", 0.8333, 0.1667, 0.5068], ["N", 0.1667, 0.6667, 0.4926], ["N", 0.3333, 1.0, 0.4926], ["N", 0.1667, 0.1667, 0.4926], ["N", 0.3333, 0.5, 0.4926], ["N", 0.5, 0.8333, 0.4926], ["N", 0.5, 0.3333, 0.4926], ["N", 0.6667, 0.6667, 0.4926], ["N", 0.8333, 1.0, 0.4926], ["N", 0.6667, 0.1667, 0.4926], ["N", 0.8333, 0.5, 0.4926], ["N", 0.0, 0.8333, 0.4926], ["N", 1.0, 0.3333, 0.4926], ["Ga", 0.1667, 0.6667, 0.4492], ["Ga", 0.3333, 1.0, 0.4492], ["Ga", 0.1667, 0.1667, 0.4492], ["Ga", 0.3333, 0.5, 0.4492], ["Ga", 0.5, 0.8333, 0.4492], ["Ga", 0.5, 0.3333, 0.4492], ["Ga", 0.6667, 0.6667, 0.4492], ["Ga", 0.8333, 1.0, 0.4492], ["Ga", 0.6667, 0.1667, 0.4492], ["Ga", 0.8333, 0.5, 0.4492], ["Ga", 0.0, 0.8333, 0.4492], ["Ga", 1.0, 0.3333, 0.4492], ["N", 0.0, 0.5, 0.435], ["N", 0.1667, 0.8333, 0.435], ["N", 0.0, 0.0, 0.435], ["N", 0.1667, 0.3333, 0.435], ["N", 0.3333, 0.6667, 0.435], ["N", 0.3333, 0.1667, 0.435], ["N", 0.5, 0.5, 0.435], ["N", 0.6667, 0.8333, 0.435], ["N", 0.5, 0.0, 0.435], ["N", 0.6667, 0.3333, 0.435], ["N", 0.8333, 0.6667, 0.435], ["N", 0.8333, 0.1667, 0.435], ["Ga", 0.0, 0.5, 0.3916], ["Ga", 0.1667, 0.8333, 0.3916], ["Ga", 0.0, 0.0, 0.3916], ["Ga", 0.1667, 0.3333, 0.3916], ["Ga", 0.3333, 0.6667, 0.3916], ["Ga", 0.3333, 0.1667, 0.3916], ["Ga", 0.5, 0.5, 0.3916], ["Ga", 0.6667, 0.8333, 0.3916], ["Ga", 0.5, 0.0, 0.3916], ["Ga", 0.6667, 0.3333, 0.3916], ["Ga", 0.8333, 0.6667, 0.3916], ["Ga", 0.8333, 0.1667, 0.3916], ["N", 0.1667, 0.6667, 0.3774], ["N", 0.3333, 1.0, 0.3774], ["N", 0.1667, 0.1667, 0.3774], ["N", 0.3333, 0.5, 0.3774], ["N", 0.5, 0.8333, 0.3774], ["N", 0.5, 0.3333, 0.3774], ["N", 0.6667, 0.6667, 0.3774], ["N", 0.8333, 1.0, 0.3774], ["N", 0.6667, 0.1667, 0.3774], ["N", 0.8333, 0.5, 0.3774], ["N", 0.0, 0.8333, 0.3774], ["N", 1.0, 0.3333, 0.3774], ["H", 0.3333, 1.0, 0.3548], ["H", 0.1667, 0.1667, 0.3548], ["H", 0.3333, 0.5, 0.3548], ["H", 0.5, 0.8333, 0.3548], ["H", 0.6667, 0.6667, 0.3548], ["H", 0.6667, 0.1667, 0.3548], ["H", 0.8333, 0.5, 0.3548], ["H", 0.0, 0.8333, 0.3548], ["H", 1.0, 0.3333, 0.3548], ["Ga", 0.002, 0.501, 0.0017], ["Ga", 0.1669, 0.8322, 0.9983], ["Ga", 0.999, 0.9987, 0.0008], ["Ga", 0.1687, 0.336, 0.0004], ["Ga", 0.3396, 0.6727, 1.0], ["Ga", 0.332, 0.1697, 0.9994], ["Ga", 0.5015, 0.502, 0.9993], ["Ga", 0.6714, 0.8361, 0.0004], ["Ga", 0.503, 0.0073, 0.9983], ["Ga", 0.6697, 0.3372, 0.001], ["Ga", 0.8346, 0.6665, 0.0007], ["Ga", 0.8356, 0.1689, 0.9998], ["N", 0.1719, 0.6694, 0.014], ["N", 0.3325, 0.0019, 0.0125], ["N", 0.1664, 0.1668, 0.0138], ["N", 0.3365, 0.504, 0.014], ["N", 0.5059, 0.8422, 0.0136], ["N", 0.4995, 0.3347, 0.014], ["N", 0.6679, 0.6667, 0.0144], ["N", 0.835, 0.0021, 0.0148], ["N", 0.6682, 0.1703, 0.0142], ["N", 0.8344, 0.5012, 0.0151], ["N", 0.0022, 0.8322, 0.0143], ["N", 0.003, 0.335, 0.0144], ["Ga", 0.1679, 0.6676, 0.0573], ["Ga", 0.3331, 0.0, 0.0566], ["Ga", 0.1667, 0.1665, 0.0574], ["Ga", 0.334, 0.5008, 0.0573], ["Ga", 0.5012, 0.8352, 0.0571], ["Ga", 0.4998, 0.3337, 0.0573], ["Ga", 0.6667, 0.6664, 0.0575], ["Ga", 0.8334, 0.0002, 0.0576], ["Ga", 0.6666, 0.1667, 0.0573], ["Ga", 0.8331, 0.5002, 0.058], ["Ga", 0.0006, 0.8329, 0.0574], ["Ga", 0.0003, 0.3332, 0.0575], ["N", 0.0, 0.5, 0.0718], ["N", 0.1667, 0.8333, 0.0718], ["N", 0.0, 0.0, 0.0718], ["N", 0.1667, 0.3333, 0.0718], ["N", 0.3333, 0.6667, 0.0718], ["N", 0.3333, 0.1667, 0.0718], ["N", 0.5, 0.5, 0.0718], ["N", 0.6667, 0.8333, 0.0718], ["N", 0.5, 0.0, 0.0718], ["N", 0.6667, 0.3333, 0.0718], ["N", 0.8333, 0.6667, 0.0718], ["N", 0.8333, 0.1667, 0.0718], ["Ga", 0.0, 0.5, 0.1151], ["Ga", 0.1667, 0.8333, 0.1151], ["Ga", 0.0, 0.0, 0.1151], ["Ga", 0.1667, 0.3333, 0.1151], ["Ga", 0.3333, 0.6667, 0.1151], ["Ga", 0.3333, 0.1667, 0.1151], ["Ga", 0.5, 0.5, 0.1151], ["Ga", 0.6667, 0.8333, 0.1151], ["Ga", 0.5, 0.0, 0.1151], ["Ga", 0.6667, 0.3333, 0.1151], ["Ga", 0.8333, 0.6667, 0.1151], ["Ga", 0.8333, 0.1667, 0.1151], ["N", 0.1667, 0.6667, 0.1293], ["N", 0.3333, 1.0, 0.1293], ["N", 0.1667, 0.1667, 0.1293], ["N", 0.3333, 0.5, 0.1293], ["N", 0.5, 0.8333, 0.1293], ["N", 0.5, 0.3333, 0.1293], ["N", 0.6667, 0.6667, 0.1293], ["N", 0.8333, 1.0, 0.1293], ["N", 0.6667, 0.1667, 0.1293], ["N", 0.8333, 0.5, 0.1293], ["N", 0.0, 0.8333, 0.1293], ["N", 1.0, 0.3333, 0.1293], ["Ga", 0.1667, 0.6667, 0.1727], ["Ga", 0.3333, 1.0, 0.1727], ["Ga", 0.1667, 0.1667, 0.1727], ["Ga", 0.3333, 0.5, 0.1727], ["Ga", 0.5, 0.8333, 0.1727], ["Ga", 0.5, 0.3333, 0.1727], ["Ga", 0.6667, 0.6667, 0.1727], ["Ga", 0.8333, 1.0, 0.1727], ["Ga", 0.6667, 0.1667, 0.1727], ["Ga", 0.8333, 0.5, 0.1727], ["Ga", 0.0, 0.8333, 0.1727], ["Ga", 1.0, 0.3333, 0.1727], ["N", 0.0, 0.5, 0.1869], ["N", 0.1667, 0.8333, 0.1869], ["N", 0.0, 0.0, 0.1869], ["N", 0.1667, 0.3333, 0.1869], ["N", 0.3333, 0.6667, 0.1869], ["N", 0.3333, 0.1667, 0.1869], ["N", 0.5, 0.5, 0.1869], ["N", 0.6667, 0.8333, 0.1869], ["N", 0.5, 0.0, 0.1869], ["N", 0.6667, 0.3333, 0.1869], ["N", 0.8333, 0.6667, 0.1869], ["N", 0.8333, 0.1667, 0.1869], ["Ga", 0.0, 0.5, 0.2303], ["Ga", 0.1667, 0.8333, 0.2303], ["Ga", 0.0, 0.0, 0.2303], ["Ga", 0.1667, 0.3333, 0.2303], ["Ga", 0.3333, 0.6667, 0.2303], ["Ga", 0.3333, 0.1667, 0.2303], ["Ga", 0.5, 0.5, 0.2303], ["Ga", 0.6667, 0.8333, 0.2303], ["Ga", 0.5, 0.0, 0.2303], ["Ga", 0.6667, 0.3333, 0.2303], ["Ga", 0.8333, 0.6667, 0.2303], ["Ga", 0.8333, 0.1667, 0.2303], ["N", 0.1667, 0.6667, 0.2445], ["N", 0.3333, 1.0, 0.2445], ["N", 0.1667, 0.1667, 0.2445], ["N", 0.3333, 0.5, 0.2445], ["N", 0.5, 0.8333, 0.2445], ["N", 0.5, 0.3333, 0.2445], ["N", 0.6667, 0.6667, 0.2445], ["N", 0.8333, 1.0, 0.2445], ["N", 0.6667, 0.1667, 0.2445], ["N", 0.8333, 0.5, 0.2445], ["N", 0.0, 0.8333, 0.2445], ["N", 1.0, 0.3333, 0.2445], ["H", 0.3333, 1.0, 0.2671], ["H", 0.1667, 0.1667, 0.2671], ["H", 0.3333, 0.5, 0.2671], ["H", 0.5, 0.8333, 0.2671], ["H", 0.6667, 0.6667, 0.2671], ["H", 0.6667, 0.1667, 0.2671], ["H", 0.8333, 0.5, 0.2671], ["H", 0.0, 0.8333, 0.2671], ["H", 1.0, 0.3333, 0.2671], ["O", 0.3108, 0.6436, 0.6617], ["O", 0.525, 0.5233, 0.8178], ["O", 0.9805, 0.1147, 0.7707], ["Ti", 0.1781, 0.2464, 0.7795], ["O", 0.391, 0.2186, 0.8584], ["Ti", 0.1128, 0.7098, 0.7412], ["O", 0.0287, 0.8585, 0.8139], ["O", 0.5008, 0.0434, 0.9573], ["Ti", 0.6856, 0.513, 0.9304], ["O", 0.7711, 0.0185, 0.7283], ["O", 0.3882, 0.7032, 0.96], ["O", 0.5005, 0.113, 0.9035], ["Ti", 0.884, 0.4641, 0.8724], ["O", 0.8309, 0.1671, 0.9602], ["Ti", 0.6572, 0.2963, 0.7422], ["O", 0.5532, 0.1734, 0.7742], ["Ti", 0.1202, 0.2107, 0.8629], ["O", 0.5282, 0.3541, 0.913], ["Ti", 0.7938, 0.2094, 0.8429], ["O", 0.554, 0.6388, 0.8644], ["Ti", 0.1853, 0.1716, 0.6839], ["O", 0.2448, 0.1204, 0.7739], ["O", 0.9748, 0.9643, 0.961], ["O", 0.2961, 0.5189, 0.7105], ["O", 0.2402, 0.8979, 0.7466], ["O", 0.8346, 0.6577, 0.9589], ["O", 0.7742, 0.6103, 0.8072], ["Ti", 0.9213, 0.2076, 0.7442], ["O", 0.1565, 0.6989, 0.8128], ["O", 0.6804, 0.8117, 0.9598], ["O", 0.9504, 0.647, 0.8547], ["O", 0.4579, 0.1967, 0.7215], ["O", 0.5003, 0.0119, 0.6636], ["O", 0.3966, 0.9362, 0.8129], ["Ti", 0.9779, 0.6796, 0.8097], ["Ti", 0.687, 0.5914, 0.8429], ["Ti", 0.6836, 0.8227, 0.8799], ["O", 0.5349, 0.8992, 0.7741], ["O", 0.1866, 0.2456, 0.9026], ["O", 0.6927, 0.9546, 0.8577], ["Ti", 0.6666, 0.0039, 0.6906], ["O", 0.677, 0.6623, 0.9154], ["Ti", 0.5758, 0.0624, 0.7985], ["O", 0.1569, 0.8083, 0.9573], ["O", 0.8271, 0.9393, 0.9077], ["O", 0.2336, 0.23, 0.7204], ["Ti", 0.1194, 0.4421, 0.6896], ["Ti", 0.4609, 0.6653, 0.6824], ["O", 0.7558, 0.2633, 0.8818], ["Ti", 0.5964, 0.5658, 0.778], ["O", 0.6302, 0.4431, 0.7597], ["Ti", 0.3944, 0.5689, 0.8417], ["O", 0.7601, 0.1075, 0.807], ["O", 0.9473, 0.1822, 0.8559], ["Ti", 0.017, 0.6488, 0.9377], ["La", 0.7406, 0.0949, 0.9192], ["O", 0.511, 0.6358, 0.7505], ["O", 0.7694, 0.4347, 0.7123], ["Ti", 0.5519, 0.2475, 0.8705], ["Ti", 0.0371, 0.8513, 0.6793], ["O", 0.07, 0.5564, 0.713], ["Ti", 0.6276, 0.8432, 0.75], ["Ti", 0.2797, 0.0806, 0.7366], ["O", 0.0683, 0.022, 0.8604], ["Ti", 0.9123, 0.5502, 0.6913], ["O", 0.9858, 0.6463, 0.7692], ["Ti", 0.2126, 0.5325, 0.8903], ["O", 0.0208, 0.003, 0.6618], ["O", 0.1657, 0.3189, 0.663], ["O", 0.193, 0.3351, 0.9602], ["O", 0.2451, 0.4167, 0.8578], ["O", 0.7224, 0.7915, 0.7772], ["O", 0.9914, 0.4715, 0.6626], ["O", 0.8121, 0.2796, 0.7538], ["O", 0.3278, 0.6706, 0.8666], ["O", 0.3761, 0.6425, 0.807], ["La", 0.3431, 0.8664, 0.9141], ["O", 0.5008, 0.546, 0.6639], ["O", 0.9808, 0.8009, 0.9117], ["O", 0.3381, 0.1755, 0.6641], ["O", 0.1202, 0.3693, 0.7599], ["O", 0.6791, 0.4414, 0.8618], ["O", 0.8788, 0.67, 0.6628], ["O", 0.5926, 0.1608, 0.8375], ["O", 0.9921, 0.7276, 0.7122], ["O", 0.2035, 0.8874, 0.8724], ["O", 0.1678, 0.8392, 0.6605], ["O", 0.991, 0.5152, 0.9618], ["Ti", 0.3062, 0.3432, 0.9327], ["O", 0.6184, 0.8297, 0.6629], ["Ti", 0.024, 0.8361, 0.8725], ["Ti", 0.5019, 0.2045, 0.94], ["O", 0.6553, 0.3463, 0.9594], ["O", 0.1565, 0.2062, 0.819], ["O", 0.2558, 0.6667, 0.7577], ["O", 0.3463, 0.1964, 0.9568], ["O", 0.6377, 0.3134, 0.6608], ["Ti", 0.32, 0.7605, 0.7948], ["La", 0.8771, 0.9689, 0.8155], ["La", 0.2647, 0.0423, 0.8247], ["O", 0.8395, 0.5199, 0.9118], ["O", 0.7925, 0.1093, 0.6634], ["O", 0.3546, 0.4099, 0.7741], ["O", 0.8099, 0.7827, 0.8562], ["O", 0.3474, 0.5204, 0.9154], ["O", 0.8743, 0.3879, 0.8334], ["Ti", 0.5107, 0.6795, 0.9382], ["O", 0.6382, 0.1461, 0.7085], ["O", 0.5354, 0.8172, 0.7123], ["O", 0.1554, 0.6469, 0.9134], ["O", 0.1484, 0.9961, 0.7058], ["Ti", 0.3013, 0.5206, 0.7518], ["Ti", 0.8557, 0.8369, 0.9368], ["Ti", 0.5188, 0.1697, 0.6822], ["O", 0.0242, 0.4346, 0.8829], ["O", 0.0025, 0.2821, 0.7078], ["O", 0.5437, 0.8212, 0.9098], ["O", 0.5042, 0.508, 0.9576]]}, "definitions": "The barrier for holes is the channel's valence edge less the insulator's, and that for electrons is the insulator's conduction edge less the channel's. By our own rule, the glass's valence edge passes over one filled level for every 20 anions, which in oxides usually puts it 0.2 to 0.7 eV under the highest, and with nitrogen can put it further. Its conduction edge passes over up to as many empty levels that are spread over fewer than ten atoms.", "run_times": ["r²SCAN and HSE06 on the channel's crystal (4 atoms): 11 s on 16 vCPUs (Intel Xeon).", "melt, quench and vibrations of the glass with PET-MAD, 6 runs (103 atoms): 2,881 to 3,139 s each on 4 vCPUs (AMD EPYC).", "r²SCAN relaxation of the glass in the DFT code, 6 runs (103 atoms): 162 to 531 s each on 16 vCPUs (AMD EPYC, Intel Xeon).", "levels of the glass in the DFT code, once with HSE06 and twice with dielectric-dependent PBE0, 6 runs (103 atoms): 287 to 853 s each on 16 vCPUs (AMD EPYC, Intel Xeon).", "melt and quench of the insulator on the channel with PET-MAD, 10 runs (286 atoms): 755 to 1,679 s each on 16 vCPUs (AMD EPYC, Intel Xeon).", "r²SCAN relaxation of the stack in the DFT code, 10 runs (376 atoms): 482 to 861 s each on 16 vCPUs (AMD EPYC, Intel Xeon)."]}